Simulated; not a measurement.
{"formula": "Sr7Ru4O19", "space_group": "C2/m", "property": "lattice thermal conductivity", "of": {"temperature_K": 600}, "method": {"name": "the phonons' Boltzmann equation with three-phonon, four-phonon and isotope scattering but none by electrons or spins, and wave-like tunnelling between branches, on forces from r²SCAN", "program": "The DFT code, phono3py 4.13 and FourPhonon 1.3, with our own scripts for the force constants", "known_error": "In our tests near 300 K, some in PBEsol, crystals that were too anharmonic for this method or had imaginary modes came out at 0.3 to 4 times the measured value."}, "notes": ["The crystal is taken as perfectly ordered, and any mixing of its elements on one kind of site, as in a solid solution, would usually lower the conductivity, and greatly if their masses differ widely.", "The forces are those of the antiferromagnetic state that was calculated, at 0 K. Heat that the spins carry is left out, and so is their scattering of phonons. That scattering would lower the lattice's part, above all where the spins are disordered. In r²SCAN the crystal has no gap, or one of under 0.1 eV. Heat that electrons carry, which is most of a good metal's, is left out, and so is their scattering of phonons. In our test, InAs, InSb and black phosphorus, whose calculated gaps are under 0.1 eV, came within 13% of their measured conductivities. Cu, TiC and θ-TaN came within 15% of the lattice's part in published calculations that have that scattering, but W was 4 times as high. Al was about 2 to 3.5 times as high as published even without it. TiN, HfN, TaC and NbC, which were checked for their high values, were 4 to 9 times as high as published lattice parts.", "An element's sites are numbered in the order in which the structure lists them.", "The supercells' electrons are smeared by 0.2 eV, which weakens any anomaly that comes from the Fermi surface.", "Wavevectors q are in the reciprocal axes of the conventional cell.", "The remaining notes are on the crystal's structure and ground state.", "Without a U, r²SCAN can turn an insulating oxide or halide with moments into a metal.", "r²SCAN can give a metal moments that are too large, or that the real one lacks, and can choose the wrong order."], "caution": "Some of these results are doubtful; see the notes after them.", "values": {"conductivity_W_per_m_K": null}, "structure": {"cell": {"a": 13.576, "b": 5.548, "c": 10.345, "beta": 98.58}, "sites": [["Sr", "2a", 0, 0, 0], ["Sr", "4i", 0.0793, 0, 0.6687], ["Sr", "4i", 0.2988, 0, 0.9086], ["Sr", "4i", 0.3616, 0, 0.5495], ["Ru", "4i", 0.1729, 0, 0.2847], ["Ru", "4i", 0.4634, 0, 0.1783], ["O", "2b", 0, 0.5, 0], ["O", "4i", 0.1042, 0, 0.433], ["O", "4i", 0.1989, 0, 0.119], ["O", "4i", 0.4513, 0, 0.355], ["O", "8j", 0.0704, 0.2551, 0.216], ["O", "8j", 0.1276, 0.2558, 0.8748], ["O", "8j", 0.2405, 0.2605, 0.6518]], "relaxed_in": "r²SCAN", "starting_structure": "a guess, made by putting other elements into another crystal's structure, and relaxing or resizing it with learned potentials"}, "ground_state": {"method": "r²SCAN", "program": "dft", "energy_above_hull_meV_per_atom": 0, "magnetic_order": "antiferromagnetic"}, "notes_on_the_results": {"notes": ["The conductivity isn't settled, since at 600 K the calculated widths of its phonons are on average 9.6% of their frequencies, and we trust this perturbation theory only up to 8%. The fitted force constants give no imaginary phonon.", "The solution itself came to 1.05 W/(m K), as a mean over directions. That and the figures below may be far off, and count as no values. In our tests, crystals that were too anharmonic mostly came out at 0.4 to 0.9 times their measured conductivities, but CuI at 4 times. The force constants were fitted to the forces in 36 randomly displaced supercells, without the long-range forces of Born charges, which need a gap.", "By direction, the solution came to 0.88 W/(m K) along a, 1.26 along b and 0.99 along c, and its principal values are 0.84, 1.05 and 1.26. The lowest lies 25° from a.", "The heat capacity is 3.04 MJ/(m³ K). In displacements as large as classical thermal motion's, the cubic forces are 25% of the harmonic ones. The strongest bonds set that figure, which says little of a loosely held atom. Over all the modes, most of which carry little heat, the phonons' widths are on average 9.6% of their frequencies. Four-phonon collisions make 24% of the scattering of those that carry the heat.", "Half of the heat is carried by phonons below 55 cm⁻¹, and nine tenths below 346, in a spectrum that reaches 756 and whose widest gap runs from 441 to 521. Half is carried by free paths of over 4.1 nm, in modes that hold 0.48% of the heat capacity. Half is carried by phonons that are faster than 2.6 km/s, and half by those that live longer than 1.2 ps. These medians follow whichever modes still carry the heat, so more scattering can raise them.", "By frequency, in steps of 100 cm⁻¹ from zero, the shares of the heat are 75, 10, 3, 4, 1, 1 and 4%, with 2% above 700. By branch, counted from the lowest at each wavevector, the first 6 carry 14, 27, 21, 4, 2 and 1%, and the other 84 together 29%.", "These are the 8 modes with the largest shares of the heat on this mesh of 210 wavevectors, each with its number of equivalent wavevectors, its frequency, speed and lifetime, and their joint share: branch 3 at q = (0, 0, 1/5), ×2, 38 cm⁻¹, 5.6 km/s, 5.3 ps, 5.6%; branch 3 at q = (1/3, 0, 0), ×2, 45 cm⁻¹, 5.2 km/s, 3.4 ps, 4.2%; branch 3 at q = (0, 1/7, 0), ×2, 48 cm⁻¹, 5.1 km/s, 2.4 ps, 3.1%; branch 2 at q = (0, 0, 1/5), ×2, 22 cm⁻¹, 3.3 km/s, 7.9 ps, 2.9%; branch 2 at q = (1/3, 0, 0), ×2, 27 cm⁻¹, 3.2 km/s, 5.5 ps, 2.7%; branch 3 at q = (1/3, 0, −1/5), ×2, 55 cm⁻¹, 5.2 km/s, 2.4 ps, 2.7%; branch 2 at q = (0, 1/7, 0), ×2, 25 cm⁻¹, 2.9 km/s, 6.1 ps, 2.6%; branch 2 at q = (0, 1/7, 1/5), ×4, 34 cm⁻¹, 3.1 km/s, 3.2 ps, 2.4%. The modes nearest Γ also stand for the longer waves that the mesh misses, so their shares, and those of the lowest frequencies, depend on the mesh. The four-phonon rates are sampled at random, so the lifetime and share of a mode that is scattered mostly that way can be far off.", "It would be 15% higher without four-phonon scattering, the same with one isotope of each element, and the same by relaxation times, which treat every collision as resisting the flow. Tunnelling between modes gives 59% of it, or 0.62 W/(m K), which is left out of the shares of the heat above. Our own correction for the longest sound waves, which phono3py's mesh samples poorly, gives 7% of the conductivity. In grains of 100 nm, whose walls scatter every phonon, it is 1.02 W/(m K), or 97% as much. That includes 0.62 W/(m K) of tunnelling, which was calculated again with the walls' scattering added to the modes' widths. Of the heat in those grains, tunnelling aside, half is carried below 56 cm⁻¹ and nine tenths below 360, and the lowest three branches carry 60%. With tunnelling, the conductivity within such a grain is 0.84 W/(m K) along a, 1.23 along b and 0.95 along c. Tunnelling isn't calculated again for the mean values without four-phonon scattering and with one isotope of each element, but is held at 0.62 W/(m K).", "By the fitted force constants, the lowest optical mode at Γ is 56 cm⁻¹, with 65% of its kinetic energy on O (38% on O5 and 14% on O7) and 34% on Sr (20% on Sr4); and the lowest mode of the waves that double the cell, at q = (0, 0, 1/2), is 36 cm⁻¹, moving the atoms mostly along b, with 43% of its kinetic energy on Sr (25% on Sr3 and 11% on Sr1), 29% on Ru (18% on Ru2 and 11% on Ru1) and 28% on O (17% on O5). Under 40 cm⁻¹ the fit can be off by tens of cm⁻¹, and can hide a weak instability. A mode can be low because its atoms are heavy, so these shares needn't show which atom is held most loosely.", "At 600 K its phonons are strongly damped. Heat then also shifts their frequencies, which is left out, and can change the value by a third or more.", "A separate calculation of its harmonic spectrum, by frozen waves, found no imaginary mode at its own wavevectors.", "The remaining notes are on the crystal's structure and ground state.", "The ground state leaves out spin–orbit coupling, which is strong on Ru, and can change or remove the moments, and with them the order and any gap."]}, "run_times": {"this_property": ["Drawing of randomly displaced supercells: 8 s on 4 vCPUs (Intel Xeon).", "r²SCAN single point, 32 runs (spin-polarised): from 4.6 min (240 atoms, 12 k-points) to 16 min (300 atoms, 12 k-points) on 32 vCPUs, summing to 4.7 h.", "r²SCAN single point, 8 runs (spin-polarised): from 5.6 min (180 atoms, 12 k-points) to 11 min (240 atoms, 9 k-points) on 16 vCPUs (AMD EPYC), summing to 58 min.", "phono3py and FourPhonon, phonon Boltzmann transport with three-phonon scattering and randomly sampled four-phonon processes, after a fit of force constants to given forces (30 atoms, 210 three-phonon q-points): 11 min on 16 vCPUs (AMD EPYC).", "Together these used 168 vCPU-hours."]}}